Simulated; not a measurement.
{"material": "amorphous SiO₂/largely crystalline HfO₂ with an oxide layer of 75% Ge and 25% B", "family": "dipole layers between amorphous silica and largely crystalline hafnia", "design": {"dopant": "Ge", "codopant": "B", "share": 25}, "added_cations_1e14_per_cm2": {"B": 1.81, "Ge": 5.44}, "method": "Learned potentials made this structure. NEP89 quenched the two films, and PET-MAD relaxed them, and then, with every mass set to 25 u, melted the middle of the stack at 5000 K, held it at 3200 K for 4.5 ps, cooled it to 1400 K in 9 ps and then to 100 K, and relaxed it. r²SCAN at 500 eV (PAW, Γ point, dipole correction) then relaxed it for up to 12 steps, towards 0.12 eV/Å. Atoms tagged 0 stayed where the potentials put them, and those tagged 2 moved as one body. The undoped stacks' and crystalline oxides' values were calculated beforehand in the DFT code, with the same PAW files. A threshold shift is the vacuum step of a blank, which is the same stack with a layer of HfO₂, less this stack's.", "check_against_measurements": "This method missed its check: for six elements, differences between mean shifts were 0.32 V off, where 0.25 was allowed and predicting no change gives 0.44. That supports a large change's direction, and not its size. The other quantities are unchecked. No measured shift was compared for B. No measured shift was compared for Ge.", "limits": "There is no silicon channel, gate metal or fixed charge, and the layer was put at the interface by hand. The potentials have no explicit long-range electrostatics. PET-MAD's energies favour large dipoles more than r²SCAN's do, so it probably exaggerates differences between layers. The slab's free faces can set its gap. The melt's height is fixed by an assumed volume for each oxide, which the added thickness mostly repeats.", "note": "This is one small glass. Its step scatters from glass to glass by 0.6 to 1.2 V, depending on the layer, so only the mean of many is a prediction. A state's shares are as the DFT code divides it among the atoms, and another division would give other shares.", "zero_of_the_shifts": "The blank only adds HfO₂ to HfO₂, which should shift nothing, yet its vacuum step lies 0.26 ± 0.05 V from that of the stack with no layer, for an unknown cause. So the zero of these shifts is unsure by about that much, and those from the blank were mostly more negative than the measured ones. This layer's mean shift is negative from the blank and positive from the stack with no layer, so the calculation doesn't show which way it moves a threshold.", "threshold_shift_of_all_cells_V": {"mean": -0.161, "standard_error": 0.087, "cells": 124, "mean_from_the_stack_with_no_layer": 0.099}, "r2SCAN": {"vacuum_step_hafnia_less_silica_eV": -0.296, "slab_gap_eV": 3.312, "highest_filled_state_shares": {"O": 0.95, "Si": 0.0, "Hf": 0.05, "Ge": 0.0, "B": 0.0}, "lowest_empty_state_shares": {"O": 0.59, "Si": 0.07, "Hf": 0.04, "Ge": 0.3, "B": 0.0}, "threshold_shift_V": -0.98, "largest_force_left_eV_per_angstrom": 0.1, "dopants": {"B": {"effective_coordination_number": 2.91, "oxygen_bond_angstrom": 1.368, "share_of_its_oxygens_on_Si": 0.33, "share_of_its_oxygens_on_Hf": 0.5}, "Ge": {"effective_coordination_number": 3.89, "oxygen_bond_angstrom": 1.759, "share_of_its_oxygens_on_Si": 0.32, "share_of_its_oxygens_on_Hf": 0.5}}, "Si_O_Si_bridges": 44, "oxygens_on_one_Si": 8, "O_O_bonds": 0}, "structure_from_the_learned_potentials": {"cell_angstrom": [10.5, 10.5, 29.0], "elements": "O O O O O O Si O Si Si Si O O O O O Si Si Si O O O O O O Si Si Si O O O Si O O O O Si O O O O Si O O O O Si Si O O Si Si O O Si O O O O O Si Si Si Si O O O Si O O O Si O O Hf O O Hf Hf Hf O O O Hf O O O O Hf O O O Hf O O Hf O O O O Hf O Hf O O Hf O O O O O O Hf Hf Hf O Hf Hf O O O Hf Hf O Hf O O O Hf O Hf O O O O O O O O Hf Hf O O Hf Ge Ge O O B Ge O Ge O O O O Ge O O O Ge O O B O O O", "tags": "01000110010010111010110110011101111010000110111101110000110000011010101022221112112112212212212122211122122221112211111112221112121121212122221111111111111111111111111", "positions_angstrom": [[2.609, 7.785, 8.259], [9.444, 6.473, 11.654], [5.663, 5.964, 8.476], [4.306, 8.141, 6.311], [8.296, 1.01, 6.147], [7.567, 8.246, 11.979], [9.272, 0.7, 13.697], [8.242, 5.737, 7.471], [5.286, 4.387, 8.41], [9.436, 2.461, 11.423], [10.488, 8.053, 6.425], [6.395, 3.799, 7.4], [2.992, 3.593, 12.557], [2.153, 3.563, 5.691], [5.434, 3.904, 9.958], [1.04, 9.668, 9.64], [2.577, 4.779, 11.525], [8.825, 5.439, 5.984], [1.255, 8.15, 9.071], [3.838, 4.085, 7.748], [4.57, 0.879, 10.285], [1.4, 5.607, 12.258], [0.274, 1.742, 5.98], [7.98, 3.221, 11.612], [2.499, 10.297, 12.071], [6.728, 1.001, 6.478], [0.624, 3.317, 6.225], [1.458, 9.535, 13.118], [7.906, 7.082, 9.621], [9.743, 0.999, 10.718], [6.477, 1.127, 8.105], [5.721, 0.245, 9.282], [9.699, 2.156, 13.028], [6.904, 10.236, 10.311], [3.996, 5.605, 11.343], [6.797, 8.0, 7.495], [0.978, 3.344, 9.346], [1.538, 8.068, 5.907], [9.853, 0.628, 8.175], [2.889, 5.972, 6.235], [6.051, 10.086, 6.054], [0.522, 6.854, 11.702], [1.385, 1.766, 9.374], [4.785, 4.361, 5.331], [3.76, 9.978, 20.177], [2.145, 4.229, 10.054], [4.281, 3.118, 13.413], [0.268, 0.587, 9.495], [9.567, 6.902, 5.687], [10.244, 3.492, 10.441], [6.993, 9.749, 11.883], [7.941, 6.892, 11.211], [9.976, 4.324, 5.655], [4.895, 9.647, 8.375], [7.15, 6.618, 8.288], [6.222, 2.207, 5.494], [0.16, 10.396, 13.557], [1.146, 7.071, 10.238], [7.487, 4.775, 5.222], [0.604, 3.731, 7.779], [3.409, 4.463, 6.214], [5.507, 8.925, 7.057], [6.265, 3.812, 5.78], [5.444, 4.89, 11.25], [2.335, 9.108, 14.373], [0.049, 7.833, 8.076], [0.984, 2.316, 16.293], [2.859, 7.511, 6.675], [5.437, 9.704, 12.386], [9.984, 9.557, 6.076], [8.006, 0.119, 12.831], [9.77, 0.587, 6.568], [8.839, 3.608, 21.764], [1.846, 8.859, 21.771], [7.09, 10.273, 22.25], [3.59, 1.213, 23.778], [6.934, 10.152, 20.052], [1.946, 9.072, 19.517], [8.789, 9.256, 19.382], [5.341, 2.36, 23.352], [1.703, 3.691, 18.566], [5.893, 1.268, 17.192], [3.595, 8.904, 23.73], [0.057, 3.815, 17.214], [8.816, 0.67, 15.332], [1.843, 6.137, 21.962], [7.092, 6.464, 23.774], [0.15, 4.924, 20.268], [7.091, 5.022, 22.248], [1.842, 3.609, 21.767], [4.466, 1.559, 13.133], [5.345, 3.606, 21.765], [3.591, 10.272, 22.253], [6.618, 4.093, 16.525], [8.841, 8.857, 21.768], [4.086, 7.631, 17.172], [0.093, 6.463, 23.776], [5.34, 0.885, 21.964], [7.092, 1.214, 23.774], [8.539, 10.293, 17.577], [1.784, 2.277, 19.853], [9.017, 4.805, 18.342], [8.841, 2.36, 23.349], [3.593, 3.655, 23.724], [3.566, 4.966, 20.206], [1.844, 7.608, 23.354], [1.842, 0.887, 21.963], [0.091, 1.215, 23.776], [3.594, 6.462, 23.774], [5.19, 9.259, 18.17], [4.333, 3.904, 17.81], [4.025, 2.111, 19.738], [0.092, 10.274, 22.252], [3.592, 5.022, 22.248], [7.658, 6.276, 18.27], [7.026, 4.861, 20.003], [5.415, 0.733, 19.036], [5.164, 3.841, 19.588], [6.747, 2.354, 19.483], [0.876, 7.456, 19.671], [3.438, 7.526, 19.253], [5.342, 7.609, 23.35], [1.842, 2.36, 23.352], [0.091, 8.905, 23.727], [7.353, 2.232, 16.384], [1.892, 8.313, 17.323], [2.936, 0.326, 15.919], [8.842, 0.884, 21.962], [1.734, 5.709, 19.467], [5.34, 8.857, 21.765], [5.407, 8.178, 19.774], [4.249, 6.045, 15.998], [5.342, 6.134, 21.959], [10.324, 2.227, 19.896], [7.089, 8.906, 23.724], [0.053, 9.93, 20.097], [7.092, 3.657, 23.726], [0.98, 5.786, 17.47], [0.089, 3.656, 23.723], [0.092, 5.024, 22.249], [8.842, 7.609, 23.353], [8.843, 6.136, 21.962], [9.389, 7.742, 18.04], [8.605, 3.278, 19.635], [0.356, 7.399, 17.04], [8.876, 5.912, 15.249], [4.32, 3.485, 14.945], [8.916, 2.512, 17.593], [3.19, 9.609, 15.325], [7.497, 3.773, 13.236], [5.608, 3.954, 12.655], [1.507, 0.765, 16.791], [1.894, 0.622, 18.522], [7.655, 6.547, 16.286], [10.181, 7.172, 15.383], [8.021, 5.37, 13.727], [4.168, 0.332, 11.928], [7.454, 7.704, 19.692], [5.614, 6.63, 18.301], [0.795, 8.207, 12.498], [4.902, 4.474, 16.304], [0.155, 10.136, 16.504], [7.233, 2.521, 14.35], [9.34, 0.005, 16.521], [4.248, 8.872, 15.67], [9.726, 4.431, 15.544], [6.726, 5.819, 11.43]]}, "structure_after_r2SCAN": {"cell_angstrom": [10.5, 10.5, 29.0], "elements": "O O O O O O Si O Si Si Si O O O O O Si Si Si O O O O O O Si Si Si O O O Si O O O O Si O O O O Si O O O O Si Si O O Si Si O O Si O O O O O Si Si Si Si O O O Si O O O Si O O Hf O O Hf Hf Hf O O O Hf O O O O Hf O O O Hf O O Hf O O O O Hf O Hf O O Hf O O O O O O Hf Hf Hf O Hf Hf O O O Hf Hf O Hf O O O Hf O Hf O O O O O O O O Hf Hf O O Hf Ge Ge O O B Ge O Ge O O O O Ge O O O Ge O O B O O O", "tags": "01000110010010111010110110011101111010000110111101110000110000011010101022221112112112212212212122211122122221112211111112221112121121212122221111111111111111111111111", "positions_angstrom": [[2.609, 7.785, 8.259], [9.43, 6.286, 11.571], [5.663, 5.964, 8.476], [4.306, 8.141, 6.311], [8.296, 1.01, 6.147], [7.593, 8.117, 11.969], [9.32, 0.559, 13.616], [8.242, 5.737, 7.471], [5.286, 4.387, 8.41], [9.43, 2.338, 11.377], [10.488, 8.053, 6.425], [6.395, 3.799, 7.4], [2.975, 3.489, 12.525], [2.153, 3.563, 5.691], [5.405, 3.848, 9.928], [1.073, 9.628, 9.612], [2.576, 4.704, 11.53], [8.825, 5.439, 5.984], [1.257, 8.105, 9.076], [3.838, 4.085, 7.748], [4.623, 0.84, 10.281], [1.399, 5.546, 12.242], [0.274, 1.742, 5.98], [7.925, 2.983, 11.506], [2.529, 10.089, 11.951], [6.728, 1.001, 6.478], [0.624, 3.317, 6.225], [1.45, 9.373, 12.991], [7.903, 7.053, 9.62], [9.801, 0.89, 10.705], [6.477, 1.127, 8.105], [5.757, 0.213, 9.276], [9.67, 2.064, 12.992], [6.937, 10.125, 10.257], [3.99, 5.529, 11.358], [6.797, 8.0, 7.495], [0.976, 3.301, 9.338], [1.538, 8.068, 5.907], [9.853, 0.628, 8.175], [2.889, 5.972, 6.235], [6.051, 10.086, 6.054], [0.482, 6.738, 11.637], [1.41, 1.729, 9.329], [4.785, 4.361, 5.331], [3.837, 9.584, 19.92], [2.133, 4.183, 10.051], [4.263, 2.944, 13.34], [0.306, 0.54, 9.467], [9.567, 6.902, 5.687], [10.23, 3.396, 10.418], [7.028, 9.618, 11.827], [7.932, 6.764, 11.195], [9.976, 4.324, 5.655], [4.895, 9.647, 8.375], [7.15, 6.618, 8.288], [6.222, 2.207, 5.494], [0.259, 10.352, 13.471], [1.144, 6.974, 10.188], [7.487, 4.775, 5.222], [0.604, 3.731, 7.779], [3.409, 4.463, 6.214], [5.507, 8.925, 7.057], [6.265, 3.812, 5.78], [5.423, 4.788, 11.253], [2.32, 8.762, 14.173], [0.049, 7.833, 8.076], [0.942, 1.922, 16.062], [2.859, 7.511, 6.675], [5.469, 9.571, 12.314], [9.984, 9.557, 6.076], [8.07, -0.011, 12.725], [9.77, 0.587, 6.568], [8.899, 3.199, 21.524], [1.906, 8.45, 21.53], [7.149, 9.863, 22.009], [3.649, 0.804, 23.538], [6.977, 9.737, 19.829], [1.989, 8.696, 19.289], [8.833, 8.838, 19.181], [5.401, 1.95, 23.112], [1.75, 3.308, 18.299], [5.818, 0.898, 16.971], [3.655, 8.495, 23.489], [0.099, 3.469, 16.984], [8.834, 0.42, 15.214], [1.902, 5.728, 21.721], [7.152, 6.054, 23.533], [0.256, 4.534, 20.026], [7.151, 4.613, 22.007], [1.902, 3.2, 21.526], [4.395, 1.388, 13.057], [5.404, 3.197, 21.525], [3.65, 9.862, 22.012], [6.664, 3.761, 16.554], [8.901, 8.448, 21.527], [4.159, 7.326, 16.942], [0.153, 6.054, 23.535], [5.4, 0.476, 21.723], [7.152, 0.805, 23.533], [8.504, 9.955, 17.407], [1.836, 1.93, 19.622], [9.095, 4.435, 18.137], [8.9, 1.951, 23.108], [3.652, 3.245, 23.483], [3.623, 4.556, 19.988], [1.903, 7.199, 23.113], [1.902, 0.477, 21.722], [0.151, 0.805, 23.536], [3.653, 6.052, 23.534], [5.281, 8.853, 17.929], [4.266, 3.704, 17.636], [4.077, 1.732, 19.477], [0.151, 9.864, 22.011], [3.652, 4.613, 22.007], [7.694, 5.862, 18.061], [7.081, 4.455, 19.772], [5.449, 0.323, 18.823], [5.219, 3.449, 19.343], [6.797, 1.949, 19.214], [0.938, 7.071, 19.367], [3.49, 7.14, 19.001], [5.402, 7.2, 23.109], [1.901, 1.95, 23.111], [0.15, 8.496, 23.486], [7.332, 1.869, 16.285], [1.955, 7.998, 17.073], [2.916, 0.002, 15.674], [8.901, 0.474, 21.721], [1.822, 5.322, 19.208], [5.4, 8.448, 21.524], [5.467, 7.767, 19.554], [4.447, 5.796, 15.719], [5.402, 5.725, 21.718], [10.382, 1.842, 19.652], [7.149, 8.496, 23.483], [0.106, 9.53, 19.854], [7.151, 3.247, 23.485], [1.05, 5.437, 17.215], [0.148, 3.247, 23.482], [0.151, 4.615, 22.008], [8.902, 7.2, 23.112], [8.902, 5.727, 21.721], [9.429, 7.384, 17.806], [8.662, 2.883, 19.401], [0.42, 7.064, 16.841], [8.946, 5.612, 15.063], [4.358, 3.216, 14.879], [8.96, 2.155, 17.39], [3.19, 9.278, 15.111], [7.487, 3.502, 13.152], [5.593, 3.775, 12.587], [1.499, 0.394, 16.585], [1.938, 0.247, 18.299], [7.697, 6.195, 16.088], [10.238, 6.862, 15.174], [8.04, 5.095, 13.567], [4.18, 0.167, 11.859], [7.503, 7.289, 19.483], [5.658, 6.241, 18.094], [0.618, 8.152, 12.353], [4.983, 4.229, 16.187], [0.132, 9.771, 16.355], [7.173, 2.271, 14.271], [9.332, -0.311, 16.382], [4.268, 8.566, 15.429], [9.772, 4.115, 15.322], [6.709, 5.708, 11.379]]}, "run_times": ["melt and quench of 2 cells with the learned potential PET-MAD, 64 runs (167 atoms): 2,628 to 5,734 s each on 4 vCPUs (AMD EPYC, Intel Xeon).", "r²SCAN relaxation, 127 runs (167 atoms): 89 to 947 s each on 16 vCPUs (AMD EPYC, Intel Xeon).", "HSE06 single point, 4 runs (167 atoms): 550 to 1,149 s each on 16 vCPUs (AMD EPYC, Intel Xeon)."]}